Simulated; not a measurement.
{"film": "amorphous CaMgSi₂O₆", "guest": "Ti", "charge": "0", "method": "Plane-wave PAW DFT in our DFT code, at Γ, in fixed periodic cells with one added atom of the guest. Many starts were proposed by a learned potential, and r²SCAN found every structure here, with a cutoff of 330 eV, coarse grids and a held total spin. Energies are single points at those structures, with a free spin and the program's search for lower electronic states, in r²SCAN, r²SCAN+rVV10 and PBEsol at 570 eV, and in HSE06 and DD-PBE0 at 510 eV. (The cutoffs are smooth, and the program's warnings quote their upper ends, 10% higher.) Another method may prefer another site, spin or path than r²SCAN's. DD-PBE0 is PBE0 with 1/ε∞ of exact exchange, here 0.38. A full shell with a wide gap was tested for a magnetic state only in r²SCAN. There is no spin–orbit coupling, and no thermal or zero-point term. A cell's highest filled and lowest empty Kohn–Sham levels are given where they lie at the guest, shifted for its images, which can put them outside the gap.", "cells": "The film is modelled by 6 periodic cells, with no surface, which were chosen from 8 for a low energy, a wide gap and few dangling bonds. First the learned potential PET-MAD-S 1.6 quenched them from the melt at a median rate of about 70 K/ps, with springs to keep hot anions from pairing. r²SCAN, in an earlier build of our DFT code, then aged each by keeping whichever of over 100 local disturbances lowered it, and r²SCAN+rVV10 relaxed it to zero stress. This record uses 2 of them.", "check_against_measurements": "This film and charge haven't been checked. In the method's main check, which it missed, singly charged ions' barriers in SiO₂ and As₂Se₃ were about a quarter too low. Six looser comparisons were from 56% too low to 31% too high, and four disputed or doubtful measurements were missed by factors of 2 to 9.", "known_errors": "Cells' barriers scatter by a median 21% of their mean. A missed chain leaves a barrier too high, and a missed site too low. Searched twice as hard from another seed, 11 barriers under 2.8 eV moved by a mean of 7% (37% at worst). Higher ones are usually too high: 11 moved by a mean of 12% (39% at worst), mostly downwards. The RPA, at r²SCAN's structures, differed from 113 full shells' barriers by a mean of 4%, and VASP's r²SCAN from 14 barriers by 1%. In cells four times as large, 9 barriers at charge +1 moved by a mean of 1.4%, and 3 other saddles weren't found again. Real films have rarer and deeper traps, and other defects, than a few small cells do.", "film_alone": {"atoms_in_a_cell": {"Ca": 11, "Mg": 11, "O": 66, "Si": 22}, "density_g_per_cm3": 2.88, "r²SCAN_permittivity_at_Γ_as_a_median_of_three_cells": {"static": 7.91, "optical": 2.63}, "gap_at_Γ_eV": {"r²SCAN": 4.8, "r²SCAN+rVV10": 4.7, "PBEsol": 4.13, "HSE06": 5.9, "DD-PBE0": 7.95}}, "definitions": "A cell's barrier is the highest top on the lowest chain of hops found that takes the guest from its lowest site to a site at least 10 Å away, and counts from the lowest site. The search, in r²SCAN, pulled the guest from the low sites in many directions, ran elastic bands between some of them, converged the saddles that mattered, and relaxed to both sides of each. The other methods were run only at the first site and r²SCAN's one or two highest tops, so they can miss their own highest. It's that atom's own barrier, with no field and no other defect. The charge is the whole cell's, and the barrier has no correction for its images. The film's strain energy is that of its atoms as they stand, with the guest taken away, over the untouched film. Its lasting change compares the last site with the first, each emptied and relaxed. Two of the film's atoms count as bonded up to 0.33 Å over their covalent radii's sum, unless both are Si, Ge, B or P and they share two or more N, O or C neighbours. A bond is listed as broken or made only if their distance also changes by over 0.5 Å, and a metal's contacts with metals, Si or Ge aren't listed.", "this_charge's_mean_energy_over_the_stablest_at_mid-gap_eV": {"r²SCAN": 3.15, "HSE06": 4.02}, "methods_spread_percent_of_r²SCAN's": 16, "methods_agree_on_the_cells'_order": true, "rates": {"about": "log₁₀ of the rate a second of such a move, from each method's mean barrier, with an assumed prefactor of 10¹³ a second, no field, and the film and the charge unchanged. An error of 0.2 eV is 1.5 powers of ten at 400 °C.", "100 °C": {"r²SCAN": -35.2, "r²SCAN+rVV10": -34.7, "PBEsol": -32.4, "HSE06": -37.6, "DD-PBE0": -40.2, "r²SCAN's_slowest_and_fastest_cells": [-40.0, -30.4]}, "400 °C": {"r²SCAN": -13.7, "r²SCAN+rVV10": -13.4, "PBEsol": -12.2, "HSE06": -15.1, "DD-PBE0": -16.5, "r²SCAN's_slowest_and_fastest_cells": [-16.4, -11.1]}}, "by_cell": {"cell 1": {"search": "9 paths that a learned potential proposed, 348 pulls (133 of them drawing together atoms of the film that had lost a bond) and 4 bands met 256 sites and 46 converged saddles, in 19,191 force calls, of which the last 7,593 gained little or nothing.", "r²SCAN": {"first_site": {"film's_bonds_changed": {"broken": {"Ca–O": 9, "Mg–O": 4, "Si–O": 1}, "made": {"Ca–O": 6, "Mg–O": 7}}, "neighbours_Å": "O 1.80, O 2.16, O 2.24, O 2.30, O 2.36, Si 2.40", "guest's_Bader_charge_e": 1.37, "cell's_moment_μB": 0, "highest_filled_level": {"over_the_film's_valence_edge_eV": 3.21, "share_on_the_guest": 0.52}, "film's_strain_energy_eV": 7.08, "atoms_within_3.6_Å_of_the_guest_xyz": "O 1.70 0.47 -0.37; O -1.29 1.19 -1.26; O -0.84 1.74 1.13; O -0.43 -1.10 -1.98; O -2.03 -1.11 0.45; Si 0.58 -2.15 0.90; Si -0.80 0.41 -2.67; Si -2.03 1.99 0.03; Mg -0.11 0.60 2.94; Si -1.80 -1.51 2.01; O 0.63 1.00 -3.13; Mg 3.26 -0.28 0.83; O 2.17 -2.28 1.37; O -0.59 -2.66 2.13; Ca 1.48 2.63 -1.71; O -1.84 -0.30 3.03; Si 0.42 -2.41 -2.64"}, "highest_top": {"distance_from_the_lowest_site_Å": 7.4, "film's_bonds_changed_since_then": {"broken": {"Ca–O": 6, "Mg–O": 2, "Si–O": 2}, "made": {"Ca–O": 4, "Mg–O": 4, "Si–O": 1}}, "neighbours_Å": "O 1.80, O 1.94, O 2.00, O 2.10, O 2.25, Si 2.41", "guest's_Bader_charge_e": 2.09, "cell's_moment_μB": 0, "lowest_empty_level": {"over_the_film's_valence_edge_eV": 3.59, "share_on_the_guest": 0.72}, "film's_strain_energy_eV": 16.16, "atoms_within_3.6_Å_of_the_guest_xyz": "O 1.71 0.54 -0.17; O -0.74 1.09 1.42; O -0.14 -0.72 -1.86; O -1.89 0.57 -0.71; O 1.35 -1.40 1.14; Si -1.62 -1.00 1.48; Si -1.78 -0.40 -2.03; Si 2.74 -0.43 1.03; Ca 1.82 1.05 -2.38; Si -0.26 2.29 2.41; O -0.30 2.17 -2.61; O -1.14 -1.00 3.07; O 2.60 0.79 2.17; O -3.18 -0.82 1.21; O 0.89 3.08 1.57"}, "hops": [{"top_eV": 2.45, "neighbours_at_the_top_Å": "O 1.74, O 1.88, O 1.98, O 2.52, Ca 3.66", "next_site_eV": 0.98, "neighbours_there_Å": "O 1.75, O 1.88, O 2.09, O 2.22, O 2.36, Ca 2.91", "guest_moves_Å": 4.0, "film's_largest_move_Å": 1.0, "lesser_sites_passed": 2}, {"top_eV": 3.39, "top_is": "the highest point of a pull or a band, as no saddle converged", "neighbours_at_the_top_Å": "O 1.97, O 2.01, O 2.04, O 2.32, O 2.81, Ca 3.30", "next_site_eV": 1.51, "neighbours_there_Å": "O 1.90, O 1.90, O 2.04, O 2.10, O 2.24", "guest_moves_Å": 3.1, "film's_largest_move_Å": 6.3, "lesser_sites_passed": 5}, {"top_eV": 3.92, "neighbours_at_the_top_Å": "O 1.80, O 1.94, O 2.00, O 2.10, O 2.25, Si 2.41", "next_site_eV": 2.22, "neighbours_there_Å": "O 1.79, O 1.84, O 2.00, O 2.13, Si 2.50", "guest_moves_Å": 2.0, "film's_largest_move_Å": 1.5, "lesser_sites_passed": 1}, {"top_eV": 3.47, "neighbours_at_the_top_Å": "O 1.85, O 1.88, O 2.02, O 2.11", "next_site_eV": 2.61, "neighbours_there_Å": "O 1.80, O 1.87, O 1.99", "guest_moves_Å": 0.5, "film's_largest_move_Å": 2.3, "lesser_sites_passed": 2}, {"top_eV": 3.14, "top_is": "the highest point of a pull or a band, as no saddle converged", "neighbours_at_the_top_Å": "O 1.81, O 2.03, O 2.14, O 2.44", "next_site_eV": 2.23, "neighbours_there_Å": "O 1.90, O 2.10, O 2.20, O 2.37, O 2.44, Si 2.69", "guest_moves_Å": 0.6, "film's_largest_move_Å": 2.0, "lesser_sites_passed": 1}, {"top_eV": 3.29, "neighbours_at_the_top_Å": "O 1.88, O 2.15, O 2.26, O 2.39, O 2.63, O 2.67", "next_site_eV": 3.06, "neighbours_there_Å": "O 1.90, O 2.05, O 2.12, O 2.21, O 2.45", "guest_moves_Å": 2.3, "film's_largest_move_Å": 1.3, "lesser_sites_passed": 2}], "film's_bonds_changed_at_the_end": {"broken": {"Ca–O": 7, "Mg–O": 10, "Si–O": 2}, "made": {"Ca–O": 10, "Mg–O": 5, "Si–O": 3}}, "lasting_change_in_the_film_eV": 2.87}}, "cell 2": {"search": "6 paths that a learned potential proposed, 277 pulls (95 of them drawing together atoms of the film that had lost a bond) and 7 bands met 177 sites and 36 converged saddles, in 12,337 force calls, of which the last 7,485 gained little or nothing.", "r²SCAN": {"lowest_site": {"film's_bonds_changed": {"broken": {"Ca–O": 1, "Mg–O": 1, "Si–O": 2}, "made": {"Mg–O": 3}}, "neighbours_Å": "O 2.09, O 2.17, O 2.21, O 2.24, Si 2.73", "guest's_Bader_charge_e": 1.46, "cell's_moment_μB": 2.0, "guest's_Hirshfeld_moment_μB": 1.59, "highest_filled_level": {"over_the_film's_valence_edge_eV": 3.53, "share_on_the_guest": 0.78}, "film's_strain_energy_eV": 5.97, "atoms_within_3.6_Å_of_the_guest_xyz": "O -1.12 0.64 1.64; O -0.33 2.05 -0.60; O -0.43 -2.17 0.12; O 0.99 0.21 -2.00; Si 1.40 -0.85 2.18; Si -0.28 1.92 2.18; Si 2.56 0.12 -1.54; O 2.71 1.46 -0.48; O 1.07 2.49 1.59; Ca -0.79 -0.66 -3.07; Si -1.74 2.49 -1.20; O 2.93 -1.25 -0.84; Mg 1.29 3.06 -0.33; Si -1.04 -3.09 -1.05; O -1.97 1.42 -2.42; O 1.56 -2.50 1.91; O -3.45 -0.61 0.38"}, "highest_top": {"distance_from_the_lowest_site_Å": 9.6, "film's_bonds_changed_since_then": {"broken": {"Ca–O": 6, "Si–O": 1}, "made": {"Ca–O": 5, "Mg–O": 1, "Si–Si": 1}}, "neighbours_Å": "O 2.06, O 2.12, O 2.17, O 2.28, O 2.30, O 2.83, Ca 2.86", "guest's_Bader_charge_e": 1.57, "cell's_moment_μB": 2.0, "guest's_Hirshfeld_moment_μB": 1.65, "highest_filled_level": {"over_the_film's_valence_edge_eV": 2.25, "share_on_the_guest": 0.83}, "lowest_empty_level": {"over_the_film's_valence_edge_eV": 3.91, "share_on_the_guest": 0.78}, "film's_strain_energy_eV": 9.88, "atoms_within_3.6_Å_of_the_guest_xyz": "O -0.68 1.84 -0.64; O 1.30 -1.18 1.19; O -2.03 -0.69 -0.35; O 0.76 -1.87 -1.06; O 1.48 0.83 -1.55; Si 0.85 2.27 -1.00; Si 2.12 -1.80 -0.15; O -0.55 1.01 2.59; Ca -0.89 -2.55 0.94; Mg -2.25 0.90 -1.73; O 1.57 2.71 0.34; O 3.22 -0.61 -0.56; O -1.08 0.53 -3.32; Ca -0.94 3.02 1.58"}, "hops": [{"top_eV": 2.9, "neighbours_at_the_top_Å": "O 2.07, O 2.09, O 2.09, O 2.17, O 2.30", "next_site_eV": 1.37, "neighbours_there_Å": "O 2.08, O 2.13, O 2.19, O 2.19, O 2.35, O 2.40, Ca 2.85", "guest_moves_Å": 2.9, "film's_largest_move_Å": 2.5, "lesser_sites_passed": 2}, {"top_eV": 1.75, "neighbours_at_the_top_Å": "O 2.03, O 2.13, O 2.13, O 2.16, O 2.76, O 2.85", "next_site_eV": 0.83, "neighbours_there_Å": "O 2.05, O 2.06, O 2.11, O 2.34, O 2.36, O 2.39, Si 2.54, Ca 2.98", "guest_moves_Å": 1.9, "film's_largest_move_Å": 0.4, "lesser_sites_passed": 1}, {"top_eV": 2.12, "neighbours_at_the_top_Å": "O 1.92, O 2.06, O 2.12, O 2.29, Ca 3.15", "next_site_eV": 1.14, "neighbours_there_Å": "O 1.99, O 2.09, O 2.18, O 2.21, O 2.24, O 2.79", "guest_moves_Å": 4.0, "film's_largest_move_Å": 1.2, "lesser_sites_passed": 4}, {"top_eV": 2.8, "neighbours_at_the_top_Å": "O 1.97, O 2.10, O 2.14, O 2.26, O 2.45, O 2.82", "next_site_eV": 2.39, "neighbours_there_Å": "O 2.01, O 2.04, O 2.13, O 2.14, O 2.30", "guest_moves_Å": 2.5, "film's_largest_move_Å": 0.5}, {"top_eV": 3.19, "neighbours_at_the_top_Å": "O 2.06, O 2.11, O 2.16, O 2.45, O 2.55, O 2.63, Ca 2.94", "next_site_eV": 2.67, "neighbours_there_Å": "O 2.04, O 2.06, O 2.08, O 2.22, Ca 2.83", "guest_moves_Å": 1.4, "film's_largest_move_Å": 1.1}, {"top_eV": 3.21, "neighbours_at_the_top_Å": "O 2.06, O 2.12, O 2.17, O 2.28, O 2.30, O 2.83, Ca 2.86", "next_site_eV": 2.4, "neighbours_there_Å": "O 2.08, O 2.10, O 2.14, O 2.18, O 2.20, O 2.41, Ca 3.02", "guest_moves_Å": 1.9, "film's_largest_move_Å": 1.1}], "film's_bonds_changed_at_the_end": {"broken": {"Ca–O": 8, "Mg–O": 1}, "made": {"Ca–O": 6, "Mg–O": 3, "Si–Si": 1}}, "lasting_change_in_the_film_eV": 0.18}}}, "doubts": ["Some of these results are doubtful; see the notes after them."], "notes_on_the_results": {"doubts": ["At the highest top in cell 1, in PBEsol, an electron lies in the film, away from the guest.", "In cell 1 the single points put the barrier far from the search's own, so an electronic state probably differs.", "In cell 1 the guest leaves the film damaged, so a lower way probably exists, which may be a collective one."]}, "run_times": ["further relaxations at one charge, in r²SCAN at the searches' cutoff, in our DFT code, 2 runs (111 atoms): 102 to 153 s each on one H100.", "a stretch of the search for hops, in r²SCAN at the searches' cutoff, in our DFT code, 4 runs (111 atoms): 353 to 1,880 s each on one H100.", "searches for saddles and their ends with a learned potential, and not DFT, 4 runs (111 atoms): 483 to 810 s each on one shared H100.", "saddles from proposed paths, in r²SCAN at the searches' cutoff, in our DFT code, 2 runs (111 atoms): 397 to 487 s each on one H100.", "single points in r²SCAN, with the search for lower states, in our DFT code, 8 runs (110 to 111 atoms): 157 to 1,458 s each on 8 vCPUs (AMD EPYC 9755).", "single points in r²SCAN, then r²SCAN+rVV10, then PBEsol, with the search for lower states, in our DFT code, 5 runs (111 atoms): 242 to 444 s each on 8 vCPUs (AMD EPYC 9755).", "single points in HSE06, then DD-PBE0, with the search for lower states, in our DFT code, 5 runs (111 atoms): 35 to 48 s each on one H100.", "relaxations of the film with the guest taken out, in r²SCAN at the searches' cutoff, in our DFT code, 2 runs (110 atoms): 409 to 417 s each on 4 vCPUs (AMD EPYC 9755).", "bands that could complete a lower chain, in r²SCAN at the searches' cutoff, in our DFT code (111 atoms): 45 s on one H100."]}